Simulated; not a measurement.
{"formula": "RhIrCuGe", "space_group": "F-43m", "property": "orbital make-up of the electronic states", "method": {"name": "r²SCAN, with Löwdin's projections of the states", "program": "our DFT code", "known_error": "In our tests on 61 crystals, our DFT code and VASP agreed within 0.05 eV on a centre and 1 point on a share nine times in ten, but another choice of orbitals often changes a share by 10 to 60% of itself, and typically moves a centre by 0.1 eV, or by 0.3 for an early metal's d and 0.7 for a metal's p."}, "notes": ["Our DFT code projects the states on free atoms' orbitals, made orthogonal by Löwdin's method, and our own script averages over energy, so counts and shares are approximate.", "A shell's centre is the mean energy of the middle 80% of its filled states, over all its element's atoms, and its marks are the means around their 10% and 90% points. Its count includes its share of the bonds, so a formally empty shell has one too.", "Energies are from the Fermi level, and states are counted down to −12 eV, or −17 for Ge 4s and Ge 4p. A shell may have gaps between its marks, so its centre is a mean and needn't be a level. Weight in a distant band can pull a mark far out, and the centre too.", "Densities of states are of both spins, and are converged to about 5%, except beside narrow peaks and in dips. Those at the Fermi level are averaged over about 0.1 eV, so beside a steep edge they take in its tail.", "The rest of the states lies in shells that aren't named, such as most elements' outer s, or in no orbital, as between the atoms. Most metals' empty p shells aren't projected on, so their neighbours' counts and shares take in part of that weight.", "These states are calculated without spin–orbit coupling, which would split Ir 5d."], "structure": {"cell": {"a": 5.953}, "sites": [["Rh", "4a", 0, 0, 0], ["Ir", "4b", 0.5, 0.5, 0.5], ["Cu", "4c", 0.25, 0.25, 0.25], ["Ge", "4d", 0.75, 0.75, 0.75]], "relaxed_in": "r²SCAN", "starting_structure": "a calculated one from the Alexandria database"}, "values": {"filled_shells": {"Rh 4d": {"electrons_per_atom": 8.5, "centre_eV": -2.87, "lower_mark_eV": -5.6, "upper_mark_eV": -0.7}, "Ir 5d": {"electrons_per_atom": 8.2, "centre_eV": -3.18, "lower_mark_eV": -5.8, "upper_mark_eV": -0.7}, "Cu 3d": {"electrons_per_atom": 9.7, "centre_eV": -2.69, "lower_mark_eV": -4.5, "upper_mark_eV": -1.0}, "Ge 4s": {"electrons_per_atom": 1.4, "centre_eV": -10.22, "lower_mark_eV": -11.5, "upper_mark_eV": -4.5}, "Ge 4p": {"electrons_per_atom": 2.8, "centre_eV": -5.13, "lower_mark_eV": -7.3, "upper_mark_eV": -2.0}}, "states_at_the_fermi_level_per_eV_per_atom": 0.31, "mean_states_per_eV_per_atom_in_ranges_from_the_fermi_level": {"−1.5 to 0 eV": 0.9, "−0.3 to 0 eV": 0.4, "0 to 0.3 eV": 0.28, "0 to 1.5 eV": 0.42}, "shares_at_the_fermi_level_percent": {"Ir 5d": 35, "Rh 4d": 35, "Cu 3d": 13, "Ge 4p": 7, "Ge 4s": 1, "the rest": 8}, "states_at_the_fermi_level_per_eV_per_atom_of_its_element": {"Rh 4d": 0.44, "Ir 5d": 0.44, "Cu 3d": 0.16, "Ge 4s": 0.013, "Ge 4p": 0.09}}, "ground_state": {"method": "r²SCAN", "program": "our DFT code", "energy_above_hull_meV_per_atom": 33, "magnetic_order": "none"}, "notes_on_the_results": {"notes": ["Within 1.5 eV of the Fermi level the density of states, per eV and atom and averaged over about 0.1 eV, is highest (1.38) at −0.85 eV. It stays above half of that from −1.28 to −0.38 eV. Within 1.5 eV of the Fermi level it is lowest (0.19) at +0.45 eV."]}, "run_times": {"this_property": ["Our DFT code, r²SCAN single point with density of states (4 atoms, 10×10×10 k-mesh, 19×19×19 k-mesh for the density of states): 21 s on 4 vCPUs (AMD EPYC)."]}}